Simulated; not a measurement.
{"formula": "Y8Ga3Te4Se", "space_group": "R-3m", "property": "relaxed structure and formation energy", "method": {"name": "r²SCAN+rVV10", "program": "dft"}, "notes": ["A learned potential took the relaxation's first steps, and DFT finished it. No distortion of lower symmetry was looked for, except any that an order of spins or orbitals brings, so the crystal may be unstable against one.", "The values with spin–orbit coupling rest on a further run, with no atom moved. All the others leave it out.", "The hull is built from a list of measured and predicted phases of these elements, in the same method. Most of those were relaxed by a learned potential and then loosely by DFT, which in a few left the potential's cell as it was.", "In our tests the cohesive energies of 22 transition metals missed by 0.4 eV per atom on average, and a compound carries its elements' errors in proportion.", "The states at the Fermi level are averaged over about 0.1 eV.", "A label such as Y1 counts that element's sites, in the structure's order.", "Our list of phases has no other structure of this formula, so none was compared."], "structure": {"cell": {"a": 8.365, "c": 21.557}, "sites": [["Y", "6c", 0, 0, 0.2436], ["Y", "18h", 0.1639, 0.8361, 0.0917], ["Ga", "9d", 0.5, 0, 0.5], ["Te", "3a", 0, 0, 0], ["Te", "9e", 0.5, 0, 0], ["Se", "3b", 0, 0, 0.5]], "relaxed_in": "r²SCAN+rVV10", "before_relaxation": {"source": "a calculated one from the Alexandria database", "space_group": "R-3m", "cell": {"a": 8.398, "c": 21.705}, "sites": [["Y", "6c", 0, 0, 0.2441], ["Y", "18h", 0.1644, 0.8356, 0.0913], ["Ga", "9d", 0.5, 0, 0.5], ["Te", "3a", 0, 0, 0], ["Te", "9e", 0.5, 0, 0], ["Se", "3b", 0, 0, 0.5]]}}, "values": {"formation_energy_eV_per_atom": -1.344, "energy_above_hull_meV_per_atom": 37, "cohesive_energy_eV_per_atom": 4.88, "band_gap_eV": 0.0, "states_at_fermi_level_per_eV_per_atom": 0.43, "unenhanced_sommerfeld_coefficient_mJ_per_K2_per_mol_of_atoms": 1.02, "density_g_per_cm3": 5.76, "volume_Å3_per_atom": 27.22, "magnetic_order": "none", "formation_energy_with_spin_orbit_eV_per_atom": -1.341, "band_gap_with_spin_orbit_eV": 0.0, "states_at_fermi_level_with_spin_orbit_per_eV_per_atom": 0.43, "dimensions_of_bonding": 3, "is_polar": false, "nearest_neighbours_Å": {"Y–Ga": 2.89, "Y–Se": 2.94, "Y–Te": 3.09}, "neighbours": {"Y1": "3 Ga at 2.93 Å and 3 Te at 3.09 Å", "Y2": "2 Ga at 2.89 Å, 1 Se at 2.94 Å and 3 Te (1 at 3.09 and 2 at 3.14 Å)", "Ga": "6 Y (4 at 2.89 and 2 at 2.93 Å) [octahedron]", "Te1": "6 Y at 3.09 Å [TeY₆ octahedron, angles 83 to 97°]", "Te2": "6 Y (2 at 3.09 and 4 at 3.14 Å) [TeY₆ octahedron, angles 84 to 96°]", "Se": "6 Y at 2.94 Å [SeY₆ octahedron]"}, "lowest_mixture_of_other_formulas": [{"formula": "Y4GaTe3", "space_group": "P2/c", "share_of_atoms": 0.667, "formation_energy_eV_per_atom": -1.428, "structure_is_from": "Alexandria"}, {"formula": "Y2GaSe", "space_group": "Cmcm", "share_of_atoms": 0.25, "formation_energy_eV_per_atom": -1.459, "structure_is_from": "Alexandria"}, {"formula": "YGa", "space_group": "Cmcm", "share_of_atoms": 0.083, "formation_energy_eV_per_atom": -0.773, "structure_is_from": "the Materials Project"}], "energy_above_that_mixture_meV_per_atom": 37}, "notes_on_the_results": {"notes": ["Through its 3 Te, Y1 shares edges with 3 Y, and corners with 9 Y (Y–Te–Y 84 to 180°). Through its 3 Te and 1 Se, Y2 shares edges with 5 Y, and corners with 10 Y (Y–Se/Te–Y 83 to 180°). That count leaves out Ga.", "The formation energy is relative to hcp Y (ferromagnetic in r²SCAN+rVV10, unlike the real metal; the moments lower that metal by about 40 meV per Y atom), α-Ga, trigonal Te and trigonal Se.", "No lower state came from starting with parallel or opposed spins."], "on_the_method": {"known_error": "On compounds with a large volume per atom in our tests, it missed measured formation enthalpies by 0.06 eV per atom and volumes by 1.7% on average. Its competing phases and elements may have used any of our builds. Put on one zero, their energies agreed within 0.13 meV per atom in nine of ten, but about one magnetic run in fifty ended in another state."}}, "run_times": {"relaxation_and_ground_state": ["The learned potential PET-MAD, first guess at the structure, which DFT may not use (16 atoms): 13 s on 4 vCPUs (AMD EPYC).", "r²SCAN+rVV10 single point, 3 runs (16 atoms): from 22 s (3×3×3 k-mesh, spin-polarised) to 35 s (108 k-points, light settings) on 4 vCPUs, summing to 86 s.", "r²SCAN+rVV10 single point, 8 runs: from 10 s (16 atoms, 108 k-points, spin-polarised, light settings) to 70 s (32 atoms, 54 k-points, spin-polarised, light settings) on 16 vCPUs, summing to 3.1 min.", "r²SCAN+rVV10 relaxation (16 atoms, 108 k-points, 6 steps): 13 s on 16 vCPUs (AMD EPYC).", "r²SCAN+rVV10 single point with band energies (16 atoms, 5×5×5 k-mesh, bands at 65 k-points): 18 s on 16 vCPUs (AMD EPYC).", "r²SCAN+rVV10 single point with density of states (16 atoms, 50 k-points, 400-point k-mesh for the density of states): 14 s on 16 vCPUs (AMD EPYC).", "r²SCAN+rVV10+SOC single point with density of states (16 atoms, 50 k-points, 400-point k-mesh for the density of states): 36 s on 16 vCPUs (AMD EPYC).", "Together these used 79 vCPU-minutes."]}}